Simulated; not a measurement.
{"formula": "La6AsS5", "space_group": "C2/m", "property": "relaxed structure and formation energy", "method": {"name": "r²SCAN+rVV10", "program": "dft", "known_error": "On compounds with a large volume per atom in our tests, it missed measured formation enthalpies by 0.06 eV per atom and volumes by 1.7% on average. Its competing phases and elements may have used one too. Put on one zero, their energies agreed within 0.13 meV per atom in nine of ten, but about one magnetic run in fifty ended in another state."}, "notes": ["A learned potential took the relaxation's first steps, and DFT finished it. No distortion of lower symmetry was looked for, except any that an order of spins or orbitals brings, so the crystal may be unstable against one.", "The hull is built from a list of measured and predicted phases of these elements, in the same method. Most of those were relaxed by a learned potential and then loosely by DFT, which in a few left the potential's cell as it was.", "The states at the Fermi level are averaged over about 0.1 eV.", "A label such as La1 counts that element's sites, in the structure's order.", "The formation energy is relative to double hcp La, grey As and orthorhombic S₈.", "Our list of phases has no other structure of this formula, so none was compared."], "values": {"formation_energy_eV_per_atom": -2.369, "energy_above_hull_meV_per_atom": 1, "cohesive_energy_eV_per_atom": 6.02, "band_gap_eV": 0.0, "states_at_fermi_level_per_eV_per_atom": 0.48, "unenhanced_sommerfeld_coefficient_mJ_per_K2_per_mol_of_atoms": 1.14, "density_g_per_cm3": 5.7, "volume_Å3_per_atom": 25.94, "magnetic_order": "none", "dimensions_of_bonding": 3, "is_polar": false, "nearest_neighbours_Å": {"La–S": 2.94, "La–As": 2.99}, "neighbours": {"La1": "5 S (1 at 2.94, 2 at 2.95 and 2 at 2.96 Å) and 1 As at 2.99 Å [LaS₅As octahedron]", "La2": "5 S (1 at 2.95 and 4 at 2.96 Å) and 1 As at 2.99 Å [LaS₅As octahedron]", "As": "6 La at 2.99 Å", "S1": "6 La (2 at 2.94 and 4 at 2.96 Å)", "S2": "6 La at 2.96 Å", "S3": "6 La (4 at 2.95 and 2 at 2.96 Å)"}, "lowest_mixture_of_other_formulas": [{"formula": "LaS", "space_group": "Fm-3m", "share_of_atoms": 0.5, "formation_energy_eV_per_atom": -2.466, "structure_is_from": "the Materials Project"}, {"formula": "La3AsS2", "space_group": "Immm", "share_of_atoms": 0.5, "formation_energy_eV_per_atom": -2.275, "structure_is_from": "Alexandria"}], "energy_above_that_mixture_meV_per_atom": 1}, "structure": {"cell": {"a": 7.251, "b": 12.559, "c": 7.252, "beta": 109.5}, "sites": [["La", "4i", 0.252, 0, 0.7479], ["La", "8j", 0.2478, 0.332, 0.7473], ["As", "2a", 0, 0, 0], ["S", "2d", 0, 0.5, 0.5], ["S", "4g", 0, 0.333, 0], ["S", "4h", 0, 0.165, 0.5]], "relaxed_in": "r²SCAN+rVV10", "before_relaxation": {"source": "a calculated one from the Alexandria database", "space_group": "C2/m", "cell": {"a": 7.264, "b": 12.587, "c": 7.271, "beta": 109.44}, "sites": [["La", "4i", 0.2527, 0, 0.748], ["La", "8j", 0.2474, 0.3318, 0.7472], ["As", "2a", 0, 0, 0], ["S", "2d", 0, 0.5, 0.5], ["S", "4g", 0, 0.3329, 0], ["S", "4h", 0, 0.1647, 0.5]]}}, "notes_on_the_results": {"notes": ["Through its 1 As and 5 S, each La shares edges with 12 La, and corners with 6 La (La–S/As–La 179 to 180°).", "The relaxed crystal is itself among the listed phases, one from Alexandria.", "No lower state came from starting with parallel spins."]}, "run_times": {"relaxation_and_ground_state": ["The learned potential PET-MAD, first guess at the structure, which DFT may not use (12 atoms): 10 s on 4 vCPUs (Intel Xeon).", "r²SCAN+rVV10 single point (12 atoms, 32 k-points, spin-polarised): 23 s on 4 vCPUs (AMD EPYC).", "r²SCAN+rVV10 single point, 4 runs (12 atoms): from 8 s (5×5×5 k-mesh, light settings) to 16 s (288 k-points) on 16 vCPUs (AMD EPYC), summing to 50 s.", "r²SCAN+rVV10 relaxation, 2 runs (12 atoms): 16 s (5×5×5 k-mesh, 5 steps) and 27 s (288 k-points, 4 steps) on 16 vCPUs (AMD EPYC).", "r²SCAN+rVV10 single point with band energies (12 atoms, 160 k-points, bands at 241 k-points): 30 s on 16 vCPUs (AMD EPYC).", "Together these used 35 vCPU-minutes."]}}